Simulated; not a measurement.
{"formula": "Li5NbO5", "space_group": "C2/c", "property": "Seebeck coefficient against doping and temperature", "of": {"carriers": "electrons"}, "method": {"name": "Boltzmann equation at a constant relaxation time, on r²SCAN's bands with spin–orbit coupling", "program": "The DFT code and BoltzTraP2 26.3.1", "known_error": "In our only tests with gaps over 1 eV in r²SCAN, on three oxides and TiCoSb, whose gaps reach 2.2 eV, it fell short of all 14 measured coefficients, typically by a third. Our checks add no k-points between the lines that a note describes, so a value can occasionally be off by several times what they show, above all where many bands cross near an edge, as in a supercell."}, "notes": ["Each mass is that of one parabolic band with as many electrons and the same conductivity or Seebeck coefficient.", "The values without an axis are for grains of all orientations side by side. In so low a symmetry the axes are the conductivity's principal ones, which are found anew at each doping and temperature.", "While one sign of carrier conducts, the coefficient depends on how the relaxation time changes with energy, and not on its length. The second set of values has scattering in proportion to the density of states, which in doped crystals missed measurements by more, nearly always falling short, and sometimes had the wrong sign.", "The highest power factor is sought among the dopings of 10¹⁷ to 10²¹ per cm³ that give the coefficient the carriers' own sign, and leave the Fermi level within 0.5 eV of the gap.", "Doping only moves the Fermi level in the static crystal's bands, which is crude at 10²¹ per cm³. Phonon drag and polarons are left out, and whether the crystal can be so doped or so heated isn't calculated.", "The remaining notes are on the crystal's structure and ground state.", "In a wide-gap oxide of Ti, V, Nb, Ta, Mo or W, the gap in r²SCAN is typically 0 to 15% below the measured edge of absorption, by our tests."], "caution": "The crystal's structure or ground state is in some doubt; see the notes after the results.", "structure": {"cell": {"a": 5.66, "b": 9.209, "c": 8.948, "beta": 104.25}, "sites": [["Li", "4e", 0, 0.1694, 0.25], ["Li", "8f", 0.1243, 0.3253, 0.0598], ["Li", "8f", 0.1583, 0.1138, 0.5422], ["Nb", "4e", 0, 0.5872, 0.25], ["O", "4e", 0, 0.3852, 0.25], ["O", "8f", 0.1584, 0.3306, 0.6064], ["O", "8f", 0.1863, 0.1123, 0.0878]], "relaxed_in": "r²SCAN", "starting_structure": "a calculated one from the Alexandria database"}, "values": {"net_doping_per_cm3": [1e+18, 1e+19, 1e+20, 1e+21], "seebeck_coefficient_microvolt_per_K": {"300 K": [-487, -292, -121, -51], "600 K": [-605, -408, -224, -102], "900 K": [-701, -503, -311, -153]}, "seebeck_coefficient_with_scattering_by_density_of_states_microvolt_per_K": {"300 K": [-431, -237, -66, 43], "600 K": [-527, -329, -140, 13], "900 K": [-607, -409, -214, -38]}, "seebeck_coefficient_by_axis_microvolt_per_K": {"best conducting": {"300 K": [-477, -282, -106, -73], "600 K": [-624, -429, -252, -134], "900 K": [-734, -536, -344, -182]}, "second": {"300 K": [-490, -295, -125, -35], "600 K": [-610, -412, -220, -83], "900 K": [-689, -491, -298, -134]}, "third": {"300 K": [-495, -300, -133, -32], "600 K": [-579, -382, -194, -67], "900 K": [-667, -469, -276, -117]}}, "conductivity_over_relaxation_time_1e18_per_ohm_m_s": {"300 K": [0.026, 0.26, 2.3, 11], "600 K": [0.017, 0.17, 1.5, 8.2], "900 K": [0.0094, 0.093, 0.88, 6.0]}, "conductivity_over_relaxation_time_by_axis_1e18_per_ohm_m_s": {"best conducting": {"300 K": [0.029, 0.28, 2.3, 14], "600 K": [0.018, 0.17, 1.6, 11], "900 K": [0.011, 0.11, 1.1, 8.4]}, "second": {"300 K": [0.026, 0.26, 2.3, 11], "600 K": [0.017, 0.17, 1.5, 7.9], "900 K": [0.0091, 0.091, 0.85, 5.5]}, "third": {"300 K": [0.023, 0.23, 2.1, 7.2], "600 K": [0.016, 0.16, 1.4, 5.7], "900 K": [0.0079, 0.078, 0.72, 4.1]}}, "fermi_level_above_the_conduction_band_bottom_eV": {"300 K": [-0.08, -0.02, 0.07, 0.22], "600 K": [-0.24, -0.12, 0.01, 0.17], "900 K": [-0.45, -0.27, -0.09, 0.11]}, "conductivity_mass_in_electron_masses": {"300 K": [1.1, 1.1, 1.2, 2.6], "600 K": [1.7, 1.7, 1.9, 3.4], "900 K": [3.0, 3.0, 3.2, 4.7]}, "seebeck_mass_in_electron_masses": {"300 K": [0.95, 0.95, 0.98, 1.7], "600 K": [1.2, 1.2, 1.3, 1.8], "900 K": [1.7, 1.7, 1.7, 2.1]}, "highest_power_factor_over_relaxation_time_1e10_W_per_m_K2_s": {"300 K": 3.4, "600 K": 8.9, "900 K": 14}, "doping_at_that_power_factor_per_cm3": {"300 K": 7e+19, "600 K": 4e+20, "900 K": 9e+20}, "seebeck_coefficient_at_that_power_factor_microvolt_per_K": {"300 K": -148, "600 K": -138, "900 K": -159}, "gap_of_these_bands_eV": 4.45}, "ground_state": {"method": "r²SCAN", "program": "dft", "energy_above_hull_meV_per_atom": 32, "magnetic_order": "none"}, "notes_on_the_results": {"notes": ["The bands have a gap of 4.45 eV, against a gap of 4.45 eV without spin–orbit coupling.", "Within 0.3 eV of their bottom, the conduction bands have minima at Γ (one valley) and at Γ (one valley, 0.21 eV higher).", "The sums count the calculated bands' states within 1.2 eV of the band edges, with BoltzTraP2's limit on the Fermi function's argument (fd._FD_XMAX) set to 60. For the second set, our script finds the mean squared velocity at each energy in bins of 0.005 meV, on up to eight randomly shifted k-meshes.", "BoltzTraP2 interpolated the bands from 504 k-points that symmetry leaves distinct, and misses further points near the edges by about 1 meV. The crystal's lattice planes lie up to 8.7 Å apart, so each k-point near a band edge was put on a line of 16 across the zone, at right angles to those planes. As a check, the sums were repeated with lines of half as many, and with a Fourier series that is smoother from one line to the next, each time with other random shifts. That changes the given tables of Seebeck coefficients and conductivities by 2% or less, with a coefficient's size taken as at least 86 μV/K and at most 500.", "The remaining notes are on the crystal's structure and ground state.", "Another structure of this formula, one from the Materials Project in space group C2/m, lies 22 meV per atom below the crystal."]}, "run_times": {"this_property": ["r²SCAN+SOC single point with band energies, 2 runs (22 atoms, 45 k-points): 21 s (bands at 60 k-points) and 44 s (bands at 156 k-points) on 16 vCPUs (AMD EPYC).", "r²SCAN+SOC single point with band energies, 2 runs (22 atoms, 45 k-points, bands at 165 k-points): 48 to 96 s each on 16 vCPUs (Intel Xeon).", "BoltzTraP2, band interpolation and Boltzmann transport, 3 runs (22 atoms, 18 bands): from 33 s to 40 s (both of those: 504 irreducible k-points) on 4 vCPUs (AMD EPYC), summing to 1.8 min.", "BoltzTraP2, band interpolation and search for valleys (22 atoms, 18 bands, 180 irreducible k-points): 2 s on 4 vCPUs (AMD EPYC).", "Together these used 63 vCPU-minutes."]}}